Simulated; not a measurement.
{"material": "Pt₃Zn", "family": "compounds of solder joints and wire bonds", "design": {"compound": "Pt3Zn", "pad": "Pt", "solder": "Zn"}, "formula": "Pt3Zn", "started_from": "a measured structure of the plain compound (Monatshefte für Chemie 83, 221, 1952; Crystallography Open Database 1522607)", "space_group_of_that_start": "Pm-3m", "method": "r²SCAN, at 0 K, with the cell and atoms relaxed and without spin–orbit coupling", "check_against_measurements": {"summary": "For plain compounds the change of volume passed its check against diffraction, where differences between two missed by 1.6 percentage points (root mean square, 106 crystals), or 2.1 for those of Fe and Co (19). Differences in the heat missed calorimetry's by 11 kJ for each mole of atoms on 44 crystals, and by 9 on 8 of Fe and Co. Young's modulus was compared with measurements on 15, one of them calculated in another structure, while Fe₃Al, tried later, gave no value. The energy above rivals is unchecked.", "properties": {"change of volume": {"bar": "met", "least_change_taken_as_resolved": "2.2 percentage points"}, "heat of reaction": {"bar": "missed, with an error in a change of 11 kJ for each mole of atoms, against a bar of 8 and 27 for predicting no change", "least_change_taken_as_resolved": "11.1 kJ/mol of atoms"}, "Young's modulus": {"bar": "missed, with an error in a ratio of a factor of 1.33, against a bar of 1.22 and 1.58 for predicting no change", "least_change_taken_as_resolved": "34%"}}}, "warnings": "The compound is in the lowest of the ordered structures that were tried, which isn't always the one that is known, and it may form only when hot or under pressure. Most measured compounds of Cu, Ni, Fe and Co give out more heat than is calculated, so a positive heat needn't mean that one doesn't form. The rivals are the elements and a list of binary compounds, calculated in the same way, with no solid solutions or ternary compounds. Phonons aren't tested.", "volume_change_on_forming_from_the_solid_elements_percent": -2.0, "heat_of_formation_kJ_per_mole_of_atoms": -35.16, "energy_above_its_rivals_kJ_per_mole_of_atoms": -4.65, "rivals_lowest_mixture_by_shares_of_the_atoms": {"Pt": 0.5, "PtZn": 0.5}, "largest_move_of_an_atom_on_relaxing_angstrom": 0.0, "largest_strain_of_the_cells_shape_percent": 0.0, "passes_the_test_of_stability": true, "test_of_stability": "On relaxing, no atom moves by over 0.6 Å and the cell's shape strains by at most 12%. The crystal also lies at most 5 kJ for each mole of atoms above its rivals, or, if the compound without additives already lies above its own rivals, at most 5 kJ more than that.", "volume_cubic_angstrom_per_atom": 14.775, "density_g_per_cm3": 18.281, "structure_before_relaxing": {"cell_angstrom": [[3.893, 0.0, 0.0], [0.0, 3.893, 0.0], [0.0, 0.0, 3.893]], "symbols": ["Pt", "Pt", "Pt", "Zn"], "fractional_positions": [[0.0, 0.5, 0.5], [0.5, 0.0, 0.5], [0.5, 0.5, 0.0], [0.0, 0.0, 0.0]]}, "structure_after_relaxing": {"cell_angstrom": [[3.8952, 0.0, 0.0], [0.0, 3.8952, 0.0], [0.0, 0.0, 3.8952]], "symbols": ["Pt", "Pt", "Pt", "Zn"], "fractional_positions": [[0.0, 0.5, 0.5], [0.5, -0.0, 0.5], [0.5, 0.5, -0.0], [0.0, -0.0, -0.0]]}, "hill_moduli_GPa": {"young": 203.1, "bulk": 235.0, "shear": 74.9}, "elastic_constants_in_the_relaxed_structures_axes_GPa": [[298.9, 203.0, 203.0, 0.0, 0.0, 0.0], [203.0, 298.9, 203.0, 0.0, 0.0, 0.0], [203.0, 203.0, 298.9, 0.0, 0.0, 0.0], [0.0, 0.0, 0.0, 101.0, 0.0, 0.0], [0.0, 0.0, 0.0, 0.0, 101.0, 0.0], [0.0, 0.0, 0.0, 0.0, 0.0, 101.0]], "elasticity": "Voigt order xx, yy, zz, yz, xz, xy, with engineering shears, from stresses under strains of about 1% with the atoms relaxed. The moduli are Hill's means for random grains.", "run_times": ["r²SCAN relaxation of the cell, 2 runs (4 atoms): 10 to 11 s each on 4 vCPUs (AMD EPYC).", "r²SCAN relaxation in a strained cell, 3 runs (4 atoms): 29 to 49 s each on 4 vCPUs (AMD EPYC).", "r²SCAN bands in the DFT code (4 atoms): 6 s on 16 vCPUs (AMD EPYC)."]}